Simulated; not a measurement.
{"material": "amorphous Zr₂Al₂O₇", "defect": "P in place of O", "method": "These results are calculated by density functional theory, in the hybrid HSE06 unless a key names another functional. The film is modelled by 6 periodic cells, with no surface, which were chosen from 8 for a low energy and a wide gap. First the learned potential PET-MAD-S 1.6 quenched them from the melt at about 60 K/ps, with springs to keep hot anions from pairing. r²SCAN then aged each by keeping whichever of over 100 local disturbances lowered it, and r²SCAN+rVV10 relaxed it to zero stress. Plain r²SCAN then relaxed its atoms once more. Each site is a random O atom of a cell. The film only relaxes about the defect, and isn't melted or annealed with it, so an impurity that was there during growth may be bonded otherwise. Our plane-wave PAW DFT code relaxed each charge at fixed volume and spin, first in r²SCAN (500 eV) from distorted starts and from the neighbouring charges' structures, and then in HSE06 (450 eV) from the best of those, at Γ. Spin–orbit coupling and zero-point motion are left out. Charged cells have Kumagai and Oba's correction, and vertical levels that of Gake et al., both in our own code, with the film's dielectric constants from perturbation theory in r²SCAN, at Γ in one to three of its cells.", "known_error": "In our tests, mostly on vacancies, H and main-group guests in oxides and nitrides, a site's thermodynamic level in HSE06 moved by 0.05 eV in VASP at the same structures (root mean square), by 0.2 in a cell four times as large, and by 0.2 with 60% more starts, which moved a mean of six sites by 0.1. Most hardly moved, and a few by 1 eV or more. Those starts moved HSE06's vertical levels by 0.4 eV, and formation energies in both HSE06 and r²SCAN by 0.2, apart from two sites in Si₃N₄. Where we compared them, HSE06's gaps of such cells lay from about 1.5 eV under measured ones (SiO₂ and AlN) to about 1 over (Nb₂O₅), so whether a level near an edge is in a real film's gap isn't settled.", "check_against_measurements": "In HSE06, eleven vertical levels in amorphous oxides were 0.9 eV from measured absorption, photoemission and detrapping energies (root mean square), which misses our bar of 0.6, though an absorption also has the attraction that these leave out. The error in a change was 1.2 eV, against 2.1 for predicting none. HSE06's thermodynamic levels in two silicate glasses failed against redox potentials in melts: under 80% of pairs were in order, and changes were worse than predicting none. A melt compensates each charge and these cells don't, and the errors follow the defect's charge, by about 1 eV for each unit.", "definitions": "A level is the Fermi level at which two relaxed charges are equal in energy, whatever barrier lies between them. A vertical level keeps the atoms of its first charge, and has no attraction between electron and hole. Each method's edges are its own highest filled and lowest empty levels of the same cell with nothing added. They can be tail states, and they and the film's own traps can lie on the miscoordinated atoms that a fast quench leaves. U is the level at which a charge gains an electron less that at which it loses one. It is given only at sites where every carrier is on or beside the defect, so its mean needn't be the difference of the mean levels. A carrier counts as spread if under about half of it lies in a sphere of 15 atoms' volume. So small a cell can't hold a shallow, hydrogen-like state. A state with no unpaired electron is spin-restricted. Each method has its own state of each charge, which is the lowest that it found, except that one with a spread carrier has to be 0.7 eV lower to count, and one with a carrier trapped elsewhere 0.5 eV. Charges that weren't tried can be lower, as the film itself can trap further carriers. A bond is any contact within 0.45 Å of the covalent radii's sum that no third atom bridges at over 80°. Formation energies have the Fermi level at the method's own valence edge, and exchange atoms with black P and O₂ molecules. They leave out what the glass itself gained, where undoing the defect shows a gain. An atom's spin or share is that in its Voronoi cell.", "charges_tried": ["+1", "0", "−1"], "site": "4 of 6", "place_angstrom": [0.43, 10.71, 1.55], "bonds_of_the_O_that_was_there_in_r2scan": "Al at 2.06, Zr at 2.09, Zr at 2.10, Zr at 2.30 Å", "the_host_cells_atoms_by_number_of_bonds_in_r2scan": {"Al": {"4": 10, "5": 8, "6": 2}, "O": {"2": 2, "3": 54, "4": 13, "5": 1}, "Zr": {"5": 1, "6": 8, "7": 10, "8": 1}}, "structure_before_relaxing_made_from_the_r2scan_host": {"lattice_angstrom": [[10.825, 0.363, -0.146], [0.36, 10.8, 0.11], [-0.147, 0.114, 10.931]], "positions_angstrom": {"Al1": [8.62, 1.6, 8.9], "Al2": [7.58, 10.21, 0.3], "Al3": [9.9, 3.07, 6.56], "Al4": [7.28, 7.01, 9.49], "Al5": [2.55, 7.29, 1.94], "Al6": [4.23, 2.61, 1.33], "Al7": [7.4, 5.77, 1.21], "Al8": [0.47, 0.32, 7.69], "Al9": [0.63, 0.97, 4.49], "Al10": [3.41, 1.1, 4.15], "Al11": [5.43, 6.5, 3.53], "Al12": [4.3, 4.5, 7.26], "Al13": [2.96, 9.18, 3.81], "Al14": [6.0, 3.12, 3.83], "Al15": [-0.04, 1.85, 0.77], "Al16": [7.26, 8.46, 2.86], "Al17": [5.66, 9.37, 5.38], "Al18": [8.4, 4.58, 8.65], "Al19": [2.14, 2.72, 6.81], "Al20": [8.94, 8.15, 7.1], "O21": [10.21, 2.54, 4.97], "O22": [6.53, 9.32, 1.5], "O23": [3.67, 8.76, 9.24], "O24": [4.21, 10.71, 0.08], "O25": [4.81, 0.51, 8.17], "O26": [4.79, 2.16, 4.75], "O27": [2.15, 1.82, 5.27], "O28": [8.53, 4.0, 7.0], "O29": [3.69, 6.69, 3.3], "O30": [4.61, 6.11, 6.29], "O31": [0.76, 6.1, 5.64], "O32": [2.18, 10.78, 3.63], "O33": [6.29, 4.76, 0.22], "O34": [-0.23, 4.74, 3.29], "O35": [3.4, 4.2, 1.33], "O36": [8.05, 9.9, 3.7], "O37": [4.32, 10.17, 4.61], "O38": [8.63, 4.89, 4.64], "O39": [10.26, 11.22, 3.91], "O40": [4.17, 5.38, 8.77], "O41": [3.5, 7.03, 0.4], "O42": [6.34, 9.62, 10.0], "O43": [1.32, 6.0, 1.52], "O44": [7.97, 8.26, 8.53], "O45": [9.11, 2.29, 1.45], "O46": [7.23, 1.41, 7.67], "O47": [8.36, 7.0, 5.92], "O48": [5.66, 8.69, 7.03], "O49": [9.15, 9.68, 1.04], "O50": [2.59, 8.17, 5.22], "O51": [3.8, 2.76, 7.63], "O52": [1.46, 5.86, 9.66], "O53": [1.82, 1.6, 0.18], "O54": [6.36, 6.85, 2.08], "O55": [3.65, 8.99, 2.11], "O56": [10.57, 7.65, 7.48], "O57": [10.7, 8.15, 10.39], "O58": [1.82, 1.35, 8.07], "O59": [0.53, 3.49, 7.22], "O60": [8.59, 10.71, 9.57], "O61": [8.31, 6.47, 10.85], "O62": [1.35, 8.34, 2.83], "O63": [5.57, 7.18, 9.95], "O64": [4.28, 2.88, 10.47], "O65": [8.04, 4.44, 2.07], "O66": [5.87, 3.84, 6.74], "O67": [10.41, 8.63, 4.76], "O68": [6.79, 1.08, 0.3], "O69": [8.05, 3.19, 9.64], "O70": [8.78, 9.86, 6.69], "O71": [3.44, 1.49, 2.39], "O72": [2.33, 7.25, 7.62], "O73": [7.53, 2.31, 4.31], "O74": [1.0, 10.54, 6.13], "O75": [5.95, 4.93, 4.22], "O76": [0.12, 3.72, 0.63], "O77": [2.59, 4.58, 6.71], "O78": [10.08, 1.5, 10.01], "O79": [9.78, 1.59, 7.48], "O80": [2.48, 4.45, 4.0], "O81": [8.9, 7.62, 2.83], "O82": [6.11, 8.03, 4.27], "O83": [0.55, 2.24, 2.78], "O84": [1.88, 9.37, 0.04], "O85": [9.94, 5.39, 8.88], "O86": [7.17, 5.76, 8.25], "O87": [0.75, 9.53, 8.53], "O88": [5.77, 2.88, 2.13], "O89": [6.55, 10.82, 5.9], "Zr90": [4.49, 7.41, 8.03], "Zr91": [0.79, 5.48, 7.75], "Zr92": [1.76, 7.99, 9.61], "Zr93": [8.18, 0.37, 4.97], "Zr94": [7.35, 2.85, 0.66], "Zr95": [2.52, 10.81, 1.46], "Zr96": [4.41, 5.19, -0.19], "Zr97": [9.41, 3.4, 3.21], "Zr98": [10.46, 10.26, 10.58], "Zr99": [5.48, 1.82, 6.74], "Zr100": [9.79, 6.57, 4.32], "Zr101": [1.53, 4.06, 2.33], "Zr102": [7.21, 5.27, 6.0], "Zr103": [2.76, 5.99, 5.14], "Zr104": [10.26, 9.55, 2.82], "Zr105": [10.56, 6.12, 10.76], "Zr106": [4.77, 8.91, 11.19], "Zr107": [3.39, 1.39, 9.45], "Zr108": [0.95, 8.51, 6.37], "Zr109": [7.04, 10.16, 8.16], "P110": [0.43, 10.71, 1.55]}}, "gap_in_hse06_ev": 5.17, "gap_in_r2scan_ev": 4.0, "levels": [{"charges": "+1/0", "above_valence_edge_in_hse06_ev": 3.95, "below_conduction_edge_in_hse06_ev": 1.22, "above_valence_edge_in_r2scan_ev": 3.03}, {"charges": "0/−1", "above_valence_edge_in_hse06_ev": 2.68, "below_conduction_edge_in_hse06_ev": 2.5, "above_valence_edge_in_r2scan_ev": 1.89}, {"charges": "+1/−1", "above_valence_edge_in_hse06_ev": 3.31, "below_conduction_edge_in_hse06_ev": 1.86, "above_valence_edge_in_r2scan_ev": 2.46}], "vertical_levels": [{"from_charge": "+1", "to_charge": "0", "above_valence_edge_in_hse06_ev": 5.09, "below_conduction_edge_in_hse06_ev": 0.08}, {"from_charge": "0", "to_charge": "+1", "above_valence_edge_in_hse06_ev": 1.49, "below_conduction_edge_in_hse06_ev": 3.68}, {"from_charge": "0", "to_charge": "−1", "above_valence_edge_in_hse06_ev": 4.18, "below_conduction_edge_in_hse06_ev": 0.99}, {"from_charge": "−1", "to_charge": "0", "above_valence_edge_in_hse06_ev": 1.55, "below_conduction_edge_in_hse06_ev": 3.62}], "u_by_charge_in_hse06_ev": {"0": -1.27}, "states_in_hse06": [{"charge": "+1", "unpaired_electrons": 0, "carriers": "on or beside the defect", "lowest_of_the_charges_tried_at_fermi_levels": "below 3.31 eV", "formation_energy_in_r2scan_ev": 4.06, "correction_included_in_hse06_ev": 0.21, "bonds_of_the_added_P": "O at 1.66, Al at 2.35, Zr at 2.58, Zr at 2.72, Zr at 2.72 Å", "new_bonds_between_anions": ["O45–P110 at 1.66 Å"], "other_minima": [{"uncorrected_energy_over_this_in_hse06_ev": 0.2, "unpaired_electrons": 0}], "unpaired_electrons_tried_in_either_method": [0, 2], "starts": {"HSE06": 3, "r²SCAN": 20}, "largest_force_ev_per_angstrom": 0.013, "relaxed_positions_of_atoms_that_moved_over_0.15_angstrom": {"Al1": [8.66, 1.66, 8.51], "Al2": [7.53, 10.13, 0.53], "Al3": [9.82, 3.21, 6.25], "Al6": [4.4, 2.61, 1.27], "Al7": [7.63, 5.87, 1.47], "Al9": [0.74, 0.81, 4.73], "Al15": [0.47, 2.09, -0.29], "Al16": [7.29, 8.53, 3.04], "Al18": [8.42, 4.5, 8.79], "Al20": [8.81, 8.04, 7.11], "O21": [10.49, 2.57, 4.8], "O22": [6.49, 9.14, 1.61], "O28": [8.47, 3.78, 7.2], "O33": [6.64, 4.69, 0.04], "O34": [-0.18, 4.99, 3.14], "O35": [3.59, 4.21, 1.23], "O36": [8.22, 9.84, 3.72], "O38": [9.06, 4.64, 4.98], "O39": [10.32, 11.14, 4.12], "O40": [4.24, 5.43, 8.91], "O42": [6.39, 9.74, 10.08], "O45": [9.23, 2.05, 1.74], "O46": [7.21, 1.35, 7.46], "O47": [8.25, 6.9, 5.88], "O49": [9.12, 9.46, 1.01], "O52": [1.4, 6.0, 9.59], "O53": [2.16, 1.72, -0.14], "O54": [5.92, 6.38, 1.78], "O56": [10.46, 7.57, 7.39], "O60": [8.62, 10.87, 9.4], "O64": [4.62, 2.7, 10.48], "O65": [8.23, 4.33, 2.06], "O67": [10.38, 8.47, 4.64], "O68": [6.98, 1.01, 0.64], "O69": [8.26, 3.02, 9.71], "O73": [7.44, 2.31, 4.67], "O74": [1.13, 10.46, 6.24], "O75": [6.11, 4.96, 4.26], "O76": [0.31, 3.74, 0.33], "O78": [10.43, 1.53, 9.2], "O79": [9.64, 1.48, 6.91], "O81": [8.36, 7.1, 2.82], "O83": [0.79, 2.58, 2.71], "O84": [1.63, 9.67, 0.07], "Zr93": [8.2, 0.42, 5.19], "Zr95": [2.59, 10.95, 1.41], "Zr96": [4.79, 5.36, -0.02], "Zr97": [9.8, 3.51, 3.16], "Zr98": [10.26, 10.17, 10.34], "Zr101": [1.75, 4.22, 2.25], "Zr102": [7.3, 5.09, 6.09], "Zr107": [3.55, 1.39, 9.37], "P110": [-0.09, 11.43, 1.42]}}, {"charge": "0", "unpaired_electrons": 1, "carriers": "on or beside the defect", "formation_energy_in_r2scan_ev": 7.09, "bonds_of_the_added_P": "Al at 2.31, Zr at 2.77, Zr at 2.78, Zr at 2.83 Å", "atoms_with_most_spin": [{"atom": "P110", "spin": 0.53}, {"atom": "O83", "spin": 0.18, "from_the_added_atom_angstrom": 2.3, "bonds": "Zr at 2.03, Zr at 2.06 Å"}, {"atom": "Zr98", "spin": 0.12, "from_the_added_atom_angstrom": 2.8, "bonds": "O at 2.00, O at 2.05, O at 2.07, O at 2.09, O at 2.29, O at 2.36, P at 2.77 Å"}], "unpaired_electrons_tried_in_either_method": [1], "starts": {"HSE06": 2, "r²SCAN": 22}, "largest_force_ev_per_angstrom": 0.033, "relaxed_positions_of_atoms_that_moved_over_0.15_angstrom": {"Al1": [8.63, 1.55, 8.72], "Al7": [7.66, 5.95, 1.36], "Al8": [0.41, 0.36, 7.88], "Al9": [0.72, 0.87, 4.78], "Al12": [4.24, 4.53, 7.41], "Al14": [6.27, 2.99, 3.77], "Al15": [0.43, 2.12, -0.2], "Al16": [7.29, 8.56, 3.0], "Al20": [8.8, 8.05, 7.08], "O21": [10.41, 2.63, 4.89], "O22": [6.59, 9.16, 1.52], "O25": [4.81, 0.46, 7.98], "O26": [4.84, 2.12, 4.59], "O30": [4.46, 6.12, 6.35], "O33": [6.63, 4.73, 0.02], "O34": [-0.14, 4.96, 3.2], "O35": [3.43, 4.26, 1.14], "O36": [8.22, 9.87, 3.73], "O38": [8.81, 4.72, 4.69], "O39": [10.31, 11.16, 4.28], "O40": [4.19, 5.45, 8.93], "O42": [6.34, 9.77, 10.05], "O45": [7.85, 2.52, 2.92], "O47": [8.25, 6.9, 5.87], "O50": [2.44, 8.16, 5.17], "O52": [1.35, 5.98, 9.6], "O53": [2.12, 1.66, -0.11], "O54": [5.94, 6.4, 1.76], "O56": [10.44, 7.59, 7.41], "O61": [8.38, 6.73, 10.87], "O62": [1.31, 8.53, 2.75], "O64": [4.54, 2.72, 10.45], "O65": [8.63, 4.5, 1.59], "O66": [5.8, 3.91, 6.86], "O67": [10.38, 8.49, 4.64], "O68": [7.08, 1.04, 0.58], "O69": [8.29, 3.03, 9.71], "O73": [7.23, 2.31, 5.28], "O74": [1.14, 10.49, 6.3], "O75": [6.1, 4.92, 4.22], "O76": [0.43, 3.8, 0.34], "O78": [10.44, 1.41, 9.37], "O79": [9.63, 1.45, 7.11], "O81": [8.37, 7.13, 2.77], "O83": [0.69, 2.5, 2.72], "O84": [1.76, 9.55, 0.08], "O88": [5.68, 3.13, 2.06], "Zr93": [8.16, 0.44, 5.23], "Zr94": [7.38, 2.89, 0.86], "Zr96": [4.77, 5.36, -0.01], "Zr97": [9.63, 3.49, 3.15], "Zr99": [5.54, 1.88, 6.57], "Zr101": [1.64, 4.23, 2.25], "Zr102": [7.24, 5.08, 6.01], "Zr104": [10.24, 9.73, 2.94], "Zr107": [3.56, 1.36, 9.35], "P110": [-0.16, 11.69, 1.63]}}, {"charge": "−1", "unpaired_electrons": 0, "lowest_of_the_charges_tried_at_fermi_levels": "above 3.31 eV", "formation_energy_in_r2scan_ev": 8.97, "correction_included_in_hse06_ev": -0.1, "bonds_of_the_added_P": "Al at 2.32, Zr at 2.63, Zr at 2.72, Zr at 2.80, Zr at 2.87 Å", "other_minima": [{"uncorrected_energy_over_this_in_hse06_ev": 0.16, "unpaired_electrons": 0}], "unpaired_electrons_tried_in_either_method": [0], "starts": {"HSE06": 2, "r²SCAN": 12}, "largest_force_ev_per_angstrom": 0.026, "relaxed_positions_of_atoms_that_moved_over_0.15_angstrom": {"Al1": [8.58, 1.65, 8.72], "Al2": [7.56, 10.09, 0.52], "Al3": [9.63, 3.1, 6.23], "Al7": [7.61, 5.84, 1.37], "Al8": [0.31, 0.54, 7.9], "Al9": [0.78, 0.88, 4.66], "Al12": [4.18, 4.52, 7.44], "Al14": [6.32, 2.93, 3.82], "Al15": [0.38, 2.08, -0.07], "Al16": [7.32, 8.49, 3.02], "Al18": [8.36, 4.52, 8.9], "Al20": [8.86, 8.04, 7.03], "O21": [10.0, 2.12, 4.79], "O22": [6.51, 9.07, 1.58], "O25": [4.72, 0.42, 8.01], "O26": [4.9, 2.02, 4.6], "O28": [8.47, 3.84, 7.3], "O29": [3.66, 7.01, 3.49], "O30": [4.44, 6.1, 6.37], "O31": [0.61, 5.86, 5.65], "O33": [6.62, 4.68, 0.08], "O34": [-0.23, 4.83, 3.12], "O36": [8.24, 9.88, 3.63], "O38": [8.98, 4.43, 4.92], "O39": [10.63, 10.64, 4.38], "O40": [4.2, 5.42, 8.96], "O45": [7.86, 2.24, 3.03], "O46": [7.0, 1.41, 7.91], "O47": [8.3, 6.78, 5.91], "O49": [9.14, 9.39, 1.0], "O50": [2.18, 8.28, 5.13], "O52": [1.34, 6.01, 9.54], "O53": [2.09, 1.67, -0.04], "O54": [5.91, 6.29, 1.86], "O58": [1.79, 1.49, 8.16], "O59": [0.34, 3.38, 6.98], "O62": [1.36, 8.54, 2.58], "O64": [4.52, 2.73, 10.48], "O65": [8.47, 4.35, 1.78], "O66": [5.76, 3.91, 6.92], "O67": [10.33, 8.21, 4.37], "O68": [6.95, 0.95, 0.61], "O69": [8.23, 3.05, 9.85], "O70": [9.17, 9.66, 6.37], "O73": [7.24, 2.36, 5.39], "O74": [1.2, 10.72, 6.38], "O75": [6.18, 4.88, 4.29], "O76": [0.35, 3.75, 0.52], "O77": [2.45, 4.6, 6.91], "O78": [10.38, 1.53, 9.39], "O79": [9.5, 1.48, 7.13], "O80": [2.61, 4.73, 4.02], "O81": [8.33, 7.03, 2.75], "O83": [0.84, 2.51, 3.17], "O84": [1.72, 9.59, -0.05], "O87": [0.54, 9.6, 8.48], "O88": [5.69, 3.08, 2.13], "O89": [6.77, 10.64, 5.95], "Zr91": [0.62, 5.4, 7.69], "Zr92": [1.63, 8.11, 9.38], "Zr93": [8.32, 0.49, 5.01], "Zr94": [7.34, 2.79, 0.88], "Zr96": [4.76, 5.32, 0.04], "Zr97": [9.68, 3.31, 3.09], "Zr98": [10.33, 10.25, 10.46], "Zr100": [9.7, 6.34, 4.3], "Zr101": [1.67, 4.19, 2.4], "Zr102": [7.26, 4.98, 6.13], "Zr103": [2.62, 6.2, 5.32], "Zr108": [0.5, 8.86, 6.19], "Zr109": [6.89, 10.22, 8.27], "P110": [-0.2, 11.51, 1.65]}}]}